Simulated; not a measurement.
{"formula": "Ba2AgRuO6", "space_group": "Pmmn", "property": "relaxed structure and formation energy", "method": {"name": "r²SCAN", "program": "dft", "known_error": "On oxides and halides in our tests, it missed measured formation enthalpies by 0.07 eV per atom and volumes by 1% on average. Its competing phases and elements may have used any of our builds. Put on one zero, their energies agreed within 0.13 meV per atom in nine of ten, but about one magnetic run in fifty ended in another state."}, "notes": ["A learned potential took the relaxation's first steps, and DFT finished it. No distortion of lower symmetry was looked for, except any that an order of spins or orbitals brings, so the crystal may be unstable against one.", "The hull is built from a list of measured and predicted phases of these elements, in the same method. Most of those were relaxed by a learned potential and then loosely by DFT, which in a few left the potential's cell as it was.", "In our tests the cohesive energies of 22 transition metals missed by 0.4 eV per atom on average, and a compound carries its elements' errors in proportion.", "The states at the Fermi level are averaged over about 0.1 eV.", "A label such as O1 counts that element's sites, in the structure's order.", "The formation energy is relative to fcc Ag, bcc Ba, hcp Ru and O₂ molecules.", "Our list of phases has no other structure of this formula, so none was compared.", "Without a U, r²SCAN can turn an insulating oxide or halide with moments into a metal.", "The calculation leaves out spin–orbit coupling, which is strong on Ru, and can change or remove the moments, and with them the order and any gap.", "r²SCAN can give a metal moments that are too large, or that the real one lacks, and can choose the wrong order."], "structure": {"origin_choice": 2, "cell": {"a": 5.873, "b": 8.324, "c": 5.837}, "sites": [["Ag", "2a", 0.25, 0.25, 0.2416], ["Ba", "4e", 0.25, 0.5009, 0.7447], ["Ru", "2b", 0.25, 0.75, 0.2472], ["O", "4e", 0.25, 0.5228, 0.2779], ["O", "4f", 0.5043, 0.25, 0.5416], ["O", "4f", 0.5366, 0.25, 0.0041]], "relaxed_in": "r²SCAN", "before_relaxation": {"source": "a calculated one from the Alexandria database", "space_group": "Fm-3m", "cell": {"a": 8.432}, "sites": [["Ag", "4a", 0, 0, 0], ["Ba", "8c", 0.25, 0.25, 0.25], ["Ru", "4b", 0.5, 0.5, 0.5], ["O", "24e", 0.2708, 0, 0]]}}, "values": {"formation_energy_eV_per_atom": -1.73, "energy_above_hull_meV_per_atom": 50, "cohesive_energy_eV_per_atom": 4.76, "band_gap_eV": 0.0, "states_at_fermi_level_per_eV_per_atom": 0.31, "unenhanced_sommerfeld_coefficient_mJ_per_K2_per_mol_of_atoms": 0.73, "density_g_per_cm3": 6.75, "volume_Å3_per_atom": 14.27, "magnetic_order": "antiferromagnetic", "kind_of_order_is_decided_in_this_method": true, "net_moment_μB_per_formula_unit": 0.0, "dimensions_of_bonding": 3, "is_polar": false, "nearest_neighbours_Å": {"Ru–O": 1.9, "Ag–O": 2.18, "Ba–O": 2.73}, "neighbours": {"Ag": "6 O (2 at 2.18, 2 at 2.28 and 2 at 2.30 Å) [AgO₆ octahedron, angles 81 to 101°]", "Ba": "12 O at 2.73 to 3.12 Å [BaO₁₂ cuboctahedron]", "Ru": "6 O (4 at 1.90 and 2 at 1.93 Å) [RuO₆ octahedron, angles 81 to 99°]", "O1": "1 Ru at 1.90 Å, 1 Ag at 2.28 Å (Ru–O–Ag 169°) and 4 Ba (1 at 2.73, 2 at 2.95 and 1 at 3.12 Å)", "O2": "1 Ru at 1.90 Å, 1 Ag at 2.30 Å (Ru–O–Ag 171°) and 4 Ba (2 at 2.83 and 2 at 3.03 Å)", "O3": "1 Ru at 1.93 Å, 1 Ag at 2.18 Å (Ru–O–Ag 170°) and 4 Ba (2 at 2.83 and 2 at 3.08 Å)"}, "shortest_distances_of_other_pairs_Å": {"Ba–Ru": 3.57, "Ag–Ba": 3.57}, "lowest_mixture_of_other_formulas": [{"formula": "Ba3Ru2O9", "space_group": "R-3c", "share_of_atoms": 0.55, "formation_energy_eV_per_atom": -2.036, "structure_is_from": "Alexandria"}, {"formula": "BaAg2O4", "space_group": "I4_1/a", "share_of_atoms": 0.2, "formation_energy_eV_per_atom": -1.074, "structure_is_by_analogy": true}, {"formula": "Ba5Ru2O9(O2)", "space_group": "C2/c", "share_of_atoms": 0.193, "formation_energy_eV_per_atom": -2.271, "structure_is_from": "the Materials Project"}, {"formula": "Ag3O", "space_group": "P-31m", "share_of_atoms": 0.057, "formation_energy_eV_per_atom": -0.128, "structure_is_from": "the Materials Project"}], "energy_above_that_mixture_meV_per_atom": 50}, "notes_on_the_results": {"notes": ["The crystal's relaxation began in space group Fm-3m with 10 atoms in the primitive cell, and didn't keep that symmetry.", "Through its 6 O, Ag shares faces with 8 Ba, and corners with 6 Ru. Through its 12 O, Ba shares faces with 4 Ag, 6 Ba and 4 Ru, and corners with 12 Ba. Through its 6 O, Ru shares faces with 8 Ba, and corners with 6 Ag.", "Against the structure on which the magnetic orders were first compared, the lowest one's relaxation shifts atoms by up to 0.17 Å."]}, "run_times": {"relaxation_and_ground_state": ["The learned potential PET-MAD, first guess at the structure, which DFT may not use (10 atoms): 9 s on 4 vCPUs (AMD EPYC).", "r²SCAN single point, 18 runs: from 6 s (10 atoms, 6×6×6 k-mesh, light settings) to 23 s (10 atoms, 864 k-points, spin-polarised) on 4 vCPUs (AMD EPYC), summing to 3.5 min.", "r²SCAN single point, 9 runs (spin-polarised): from 11 s (20 atoms, 108 k-points, light settings) to 2.2 min (40 atoms, 216 k-points) on 16 vCPUs, summing to 5.7 min.", "r²SCAN relaxation, 4 runs (spin-polarised): from 20 s (10 atoms, 7×7×7 k-mesh, 5 steps) to 2.3 min (40 atoms, 80 k-points, 15 steps) on 16 vCPUs, summing to 3.5 min.", "r²SCAN relaxation (10 atoms, 7×7×7 k-mesh, 5 steps): 11 s on 4 vCPUs (AMD EPYC).", "r²SCAN single point with band energies (40 atoms, 216 k-points, bands at 104 k-points, spin-polarised): 2.3 min on 16 vCPUs (AMD EPYC).", "Together these used 3.3 vCPU-hours."]}}